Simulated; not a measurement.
{"formula": "LaCoAg", "space_group": "Pmma", "property": "Bader charges", "method": {"name": "r²SCAN, with Bader's analysis of the density", "program": "our DFT code", "known_error": "In our tests on over 100 crystals, our DFT code's and VASP's mean charges of an element differed by 0.01 e in the median, and by about 0.3 e at most, in perchlorates, where our DFT code's match a calculation with all the electrons."}, "notes": ["A Bader charge is not an oxidation state: in a salt it's usually smaller, and in an alloy it also counts how the atoms share the space.", "Our own script averages the atoms' charges, and gives any maximum of the density on a bond between two like atoms of a non-metal or metalloid to those atoms.", "Electrons between the atoms, as in an electride, count as an atom's unless the density has a maximum there.", "The remaining notes are on the crystal's structure and ground state.", "r²SCAN puts the magnetic metals Cr, Fe and Co too low in energy beside many of their compounds, so one that has been made can seem unstable, most of all where that element is among its competing phases.", "r²SCAN can give a metal moments that are too large, or that the real one lacks, and can choose the wrong order."], "structure": {"cell": {"a": 4.217, "b": 4.087, "c": 7.941}, "sites": [["La", "2e", 0.25, 0, 0.2137], ["Co", "2f", 0.25, 0.5, 0.9439], ["Ag", "2f", 0.25, 0.5, 0.6081]], "relaxed_in": "r²SCAN", "starting_structure": "a calculated one from the Alexandria database"}, "values": {"mean_charges_e": {"La": 1.43, "Co": -0.75, "Ag": -0.68}, "mean_basin_volumes_Å3": {"La": 23.3, "Co": 18.8, "Ag": 26.3}}, "ground_state": {"method": "r²SCAN", "program": "our DFT code", "energy_above_hull_meV_per_atom": 82, "magnetic_order": "antiferromagnetic"}, "notes_on_the_results": {"notes": ["The remaining notes are on the crystal's structure and ground state.", "The crystal's relaxation began in space group Cmcm with 6 atoms in the primitive cell, and didn't keep that symmetry."]}, "run_times": {"this_property": ["Our DFT code, r²SCAN single point with Bader charges (12 atoms, 336 k-points, spin-polarised): 49 s on 16 vCPUs (AMD EPYC)."]}}